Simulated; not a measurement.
{"formula": "SrIr4B4", "space_group": "P4_2/n", "property": "Mössbauer parameters", "of": {"nucleus": "193Ir"}, "method": {"name": "r²SCAN", "program": "dft", "known_error": "These runs use's own PAW data, which differ from the ground state's."}, "notes": ["Spin–orbit coupling is left out, which can move the gradients at and beside Ir. In our tests it moved some heavy elements' by next to nothing, and Bi's in Bi₂Se₃ by over half.", "Where the asymmetry is near 1, the signs and Vzz's axis say little."], "structure": {"origin_choice": 2, "cell": {"a": 7.701, "c": 3.95}, "sites": [["Sr", "2a", 0.25, 0.25, 0.25], ["Ir", "8g", 0.0958, 0.6391, 0.146], ["B", "8g", 0.0291, 0.9077, 0.145]], "relaxed_in": "r²SCAN", "starting_structure": "a calculated one from the Alexandria database"}, "values": {"sites": {"Ir": {"isomer_shift_mm_per_s": 0.07, "quadrupole_splitting_mm_per_s": -1.9, "Vzz_1e21_V_per_m2": -11.1, "asymmetry": 0.84, "Vzz_axis": "towards a neighbouring B"}}}, "ground_state": {"method": "r²SCAN", "program": "dft", "energy_above_hull_meV_per_atom": 0, "magnetic_order": "none"}, "notes_on_the_results": {"notes": ["The parameters are for atoms at rest. Velocities are for the γ ray of 73 keV. The splitting has the sign of eQVzz, for the ground level's tabulated quadrupole moment Q of +751 mb (Stone, IAEA, INDC(NDS)-0833, 2021).", "By Löwdin's projections in the DFT code, Ir's d orbitals hold 7.83 electrons, and dxy + dx²−y² − (dxz + dyz)/2 − dz² is +0.18, with z along the axis of Vzz. These counts move charge from anions to cations, so they compare only between sites with like neighbours, and to about 0.03 electron. A positive imbalance makes Vzz more positive, but uneven p orbitals, which aren't counted, often outweigh it.", "The isomer shift is against Ir metal, from the density at the nucleus by a straight line that is fitted to the measured shifts of 7 sites. So few sites make the known error itself unsure, and five of them are complex ions, which we calculated in salts of our own choice."]}, "run_times": {"this_property": ["r²SCAN single point with electric field gradients (18 atoms, 784 k-points): 74 s on 4 vCPUs (Intel Xeon).", "r²SCAN single point with electric field gradients on a coarser k-mesh as a check (18 atoms, 400 k-points): 60 s on 4 vCPUs (Intel Xeon).", "r²SCAN single point (18 atoms, 400 k-points): 15 s on 16 vCPUs (AMD EPYC).", "Together these used 13 vCPU-minutes."]}}